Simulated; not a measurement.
{"formula": "CdO", "space_group": "Fm-3m", "property": "sound speeds, the Debye temperature, and rough estimates of the thermal conductivity", "method": {"name": "Christoffel's equation for sound, starting from the crystal as relaxed in MS2", "program": "VASP 6.6.1", "run_in": "MS2", "by_quantity": ["Debye temperature, longitudinal speed of sound, transverse speed of sound: MS2, from the elastic constants"], "in_general": "The elastic constants, from strained cells in the ground state's own method, give the speeds and the Debye temperature. Cahill's model gives the conductivity of a glass, and Slack's formula a rough one for the crystal, with no scattering calculated and the anharmonicity guessed from Poisson's ratio. In our test on 51 measured crystals, with r²SCAN's elastic constants, Slack's was typically off by a factor of 2.6, either way. The ground state's own program gives the stresses. Our own scripts fit the elastic constants to them, and apply the published formulas."}, "values": {"longitudinal_sound_speed_of_a_polycrystal_in_km/s": 5.1, "shear_sound_speed_of_a_polycrystal_in_km/s": 2.47, "Debye_mean_of_the_sound_speeds_in_km/s": 2.78, "highest_sound_speed_in_any_direction_in_km/s": 5.17, "lowest_sound_speed_in_any_direction_in_km/s": 2.4, "acoustic_impedance_of_a_polycrystal_in_MRayl": 42.1, "Debye_temperature_from_the_elastic_constants_in_K": 352, "least_lattice_thermal_conductivity_at_300_K_by_Cahill's_model_in_W/(m_K)": 0.91, "lattice_thermal_conductivity_at_300_K_by_Slack's_formula_in_W/(m_K)": null}, "structure": {"cell": {"a": 4.695}, "sites": [["Cd", "4a", 0, 0, 0], ["O", "4b", 0.5, 0.5, 0.5]], "relaxed_in": "MS2", "starting_structure": "a measured one from the Crystallography Open Database"}, "notes_on_the_results": {"notes": ["Sound, from the elastic constants by VASP's MS2: in a polycrystal 5.10 km/s lengthwise and 2.47 in shear, from a bulk modulus of 148 GPa, a shear modulus of 50.4 GPa and a density of 8.24 g/cm³. Its acoustic impedance is 42.1 MRayl.", "The three waves' speeds in km/s are 5.17, 2.40 and 2.40 along a. Over all directions they range from 2.40 to 5.17.", "Debye temperature: 352 K, from a mean speed of 2.78 km/s, which is over the single crystal's directions and weights the slowest waves most.", "Cahill's model gives 0.91 W/(m K) at 300 K for the conductivity that its lattice would have as a glass, which is roughly the least that it could have.", "In MS2 it is a metal, whose electrons carry and scatter heat, so Slack's estimate is left out."]}, "run_times": {"this_calculation": ["The learned potential PET-OMat, finite-difference Hessian to precondition DFT's relaxation, 2 runs (2 atoms): 1 s each on 4 vCPUs (AMD EPYC).", "VASP, MS2 relaxation in a fixed cell for the elastic constants, 2 runs (2 atoms, 25×25×25 k-mesh, 1 step): 2.3 to 2.5 min each on 16 vCPUs.", "Together these used 76 vCPU-minutes."]}}